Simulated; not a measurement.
{"formula": "Ag3TaSe2S2", "space_group": "Cmm2", "property": "electric field gradients and quadrupole couplings", "method": {"name": "r²SCAN+rVV10", "program": "dft", "known_error": "In our tests on 74 crystals, 83 quadrupole couplings of various elements lay typically 10% from the measured ones, and within 25% four times in five, though small ones can be far off."}, "notes": ["The gradients are for atoms at rest. Vzz is the tensor's principal value of largest size. A coupling is the size of eQVzz/h, for the isotope's tabulated quadrupole moment Q (Stone, IAEA, INDC(NDS)-0833, 2021). A site's number counts its element's sites in the structure's order.", "Spin–orbit coupling is left out, which can move the gradients at and beside Ta. In our tests it moved some heavy elements' by next to nothing, and Bi's in Bi₂Se₃ by over half.", "The remaining notes are on the crystal's structure and ground state.", "r²SCAN+rVV10 puts Cu's and Ag's filled d levels too high, so such a compound's gap is typically 0.6 to 1.1 eV too narrow, and can close."], "caution": "Some of these results are doubtful; see the notes after them.", "values": {"sites": {"Ag1": {"Vzz_1e21_V_per_m2": -4.43, "asymmetry": 0.19}, "Ag2": {"Vzz_1e21_V_per_m2": -4.53, "asymmetry": 0.01}, "Ta": {"Vzz_1e21_V_per_m2": 4.1, "asymmetry": 0.86, "isotope": "181Ta", "quadrupole_coupling_size_MHz": 315, "highest_NQR_line_MHz": 62.0}, "Se": {"Vzz_1e21_V_per_m2": -3.38, "asymmetry": 0.06}, "S": {"Vzz_1e21_V_per_m2": -3.4, "asymmetry": 0.02, "Vzz_axis": "towards a neighbouring Ta", "isotope": "33S", "quadrupole_coupling_size_MHz": 5.71, "highest_NQR_line_MHz": 2.85}}}, "structure": {"cell": {"a": 8.367, "b": 8.825, "c": 6.077}, "sites": [["Ag", "2a", 0, 0, 0], ["Ag", "4c", 0.25, 0.25, 0.4994], ["Ta", "2a", 0, 0, 0.5006], ["Se", "4d", 0.2437, 0, 0.7333], ["S", "4e", 0, 0.2138, 0.2773]], "relaxed_in": "r²SCAN+rVV10", "starting_structure": "a guess, made by putting other elements into another crystal's structure, and relaxing or resizing it with learned potentials"}, "ground_state": {"method": "r²SCAN+rVV10", "program": "dft", "energy_above_hull_meV_per_atom": 53, "magnetic_order": "none"}, "notes_on_the_results": {"notes": ["Among the atoms of S, Vzz lies along 2 different directions.", "By Löwdin's projections, S's p orbital along the axis of Vzz holds 1.53 electrons, and the two across it 1.58 each on average. These counts move charge from anions to cations, so they compare only between sites with like neighbours, and to about 0.03 electron. In our tests an imbalance of under 0.2 electron followed the gradient poorly.", "Where the asymmetry is near 1, Vzz's sign and axis say little."]}, "run_times": {"this_property": ["r²SCAN+rVV10 single point with electric field gradients (8 atoms, 180 k-points): 20 s on 4 vCPUs (AMD EPYC).", "r²SCAN+rVV10 single point (8 atoms, 180 k-points): 27 s on 4 vCPUs (AMD EPYC).", "Together these used 3.1 vCPU-minutes."]}}